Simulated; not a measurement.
{"formula": "Mg6AuZn2", "space_group": "P-3m1", "property": "relaxed structure and formation energy", "method": {"name": "r²SCAN", "program": "dft", "known_error": "On alloys and other crystals with few anions or none in our tests, it missed measured formation enthalpies by 0.05 eV per atom and volumes by 1.5% on average. Its competing phases and elements may have used any of our builds. Put on one zero, their energies agreed within 0.13 meV per atom in nine of ten, but about one magnetic run in fifty ended in another state."}, "notes": ["A learned potential took the relaxation's first steps, and DFT finished it. No distortion of lower symmetry was looked for, except any that an order of spins or orbitals brings, so the crystal may be unstable against one.", "The values with spin–orbit coupling rest on a further run, with no atom moved. All the others leave it out.", "The hull is built from a list of measured and predicted phases of these elements, in the same method. Most of those were relaxed by a learned potential and then loosely by DFT, which in a few left the potential's cell as it was.", "In our tests the cohesive energies of 22 transition metals missed by 0.4 eV per atom on average, and a compound carries its elements' errors in proportion.", "The states at the Fermi level are averaged over about 0.1 eV.", "A label such as Mg1 counts that element's sites, in the structure's order.", "The formation energy is relative to hcp Mg, fcc Au and hcp Zn.", "Our list of phases has no other structure of this formula, so none was compared."], "structure": {"cell": {"a": 4.742, "c": 8.756}, "sites": [["Mg", "2c", 0, 0, 0.3086], ["Mg", "2d", "1/3", "2/3", 0.0917], ["Mg", "2d", "1/3", "2/3", 0.4423], ["Au", "1a", 0, 0, 0], ["Zn", "2d", "1/3", "2/3", 0.7582]], "relaxed_in": "r²SCAN", "before_relaxation": {"source": "a calculated one from the Alexandria database", "space_group": "P-3m1", "cell": {"a": 4.792, "c": 8.812}, "sites": [["Mg", "2c", 0, 0, 0.3127], ["Mg", "2d", "1/3", "2/3", 0.0932], ["Mg", "2d", "1/3", "2/3", 0.444], ["Au", "1a", 0, 0, 0], ["Zn", "2d", "1/3", "2/3", 0.7605]]}}, "values": {"formation_energy_eV_per_atom": -0.155, "energy_above_hull_meV_per_atom": 92, "cohesive_energy_eV_per_atom": 2.0, "band_gap_eV": 0.0, "states_at_fermi_level_per_eV_per_atom": 0.28, "unenhanced_sommerfeld_coefficient_mJ_per_K2_per_mol_of_atoms": 0.67, "density_g_per_cm3": 4.61, "volume_Å3_per_atom": 18.94, "magnetic_order": "none", "formation_energy_with_spin_orbit_eV_per_atom": -0.158, "band_gap_with_spin_orbit_eV": 0.0, "states_at_fermi_level_with_spin_orbit_per_eV_per_atom": 0.28, "dimensions_of_bonding": 3, "is_polar": false, "nearest_neighbours_Å": {"Mg–Au": 2.7, "Mg–Zn": 2.77}, "neighbours": {"Mg1": "1 Au at 2.70 Å, 3 Zn at 2.80 Å and 7 Mg (3 at 2.98, 3 at 3.33 and 1 at 3.35 Å)", "Mg2": "3 Au at 2.85 Å, 4 Zn (1 at 2.92 and 3 at 3.04 Å) and 7 Mg (1 at 3.07, 3 at 3.17 and 3 at 3.33 Å)", "Mg3": "4 Zn (1 at 2.77 and 3 at 3.25 Å) and 7 Mg (3 at 2.92, 3 at 2.98 and 1 at 3.07 Å)", "Au": "8 Mg (2 at 2.70 and 6 at 2.85 Å) [cube]", "Zn": "11 Mg at 2.77 to 3.25 Å"}, "shortest_distances_of_other_pairs_Å": {"Au–Zn": 3.46}, "lowest_mixture_of_other_formulas": [{"formula": "Mg3Au", "space_group": "P6_3cm", "share_of_atoms": 0.444, "formation_energy_eV_per_atom": -0.434, "structure_is_from": "the Materials Project"}, {"formula": "MgZn2", "space_group": "P6_3/mmc", "share_of_atoms": 0.333, "formation_energy_eV_per_atom": -0.165, "structure_is_from": "the Materials Project"}, {"formula": "Mg", "share_of_atoms": 0.222}], "energy_above_that_mixture_meV_per_atom": 92}, "notes_on_the_results": {"notes": ["No lower state came from starting with parallel spins."]}, "run_times": {"relaxation_and_ground_state": ["The learned potential PET-MAD, first guess at the structure, which DFT may not use (9 atoms): 12 s on 4 vCPUs (AMD EPYC).", "r²SCAN single point, 5 runs (9 atoms): from 12 s (243 k-points, light settings) to 22 s (576 k-points) on 4 vCPUs (Intel Xeon), summing to 84 s.", "r²SCAN relaxation, 2 runs (9 atoms): 7 s (243 k-points, 5 steps) and 9 s (576 k-points, 4 steps) on 16 vCPUs (AMD EPYC).", "r²SCAN single point with band energies (9 atoms, 375 k-points, bands at 161 k-points): 8 s on 16 vCPUs (AMD EPYC).", "r²SCAN single point with density of states (9 atoms, 144 k-points, 1,152-point k-mesh for the density of states): 25 s on 4 vCPUs (Intel Xeon).", "r²SCAN+SOC single point with density of states (9 atoms, 144 k-points, 1,152-point k-mesh for the density of states): 11 s on 16 vCPUs (AMD EPYC).", "Together these used 17 vCPU-minutes."]}}